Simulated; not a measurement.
{"formula": "Nb6AlSb", "space_group": "Pm-3", "property": "magnetic ground state among collinear orders", "method": {"name": "r²SCAN", "program": "dft", "known_error": "On metals with no moment on V to Ni or in an f shell in our tests, it told rightly whether a magnet has a net moment or is an antiferromagnet in 4 of 7, gave moments to 7 of 18 that have no magnetic order, and made weak magnets' moments several times too large. Its competing phases and elements may have used any of our builds. Put on one zero, their energies agreed within 0.13 meV per atom in nine of ten, but about one magnetic run in fifty ended in another state."}, "notes": ["The moments are spins alone, and a site's is that within a sphere whose radius is about 0.4 of its atom's shortest bond.", "The values leave out spin–orbit coupling."], "caution": "Some of these results are doubtful; see the notes after them.", "structure": {"cell": {"a": 5.237}, "sites": [["Nb", "6f", 0.2432, 0, 0.5], ["Al", "1a", 0, 0, 0], ["Sb", "1b", 0.5, 0.5, 0.5]], "relaxed_in": "r²SCAN", "starting_structure": "a calculated one from the Materials Project"}, "values": {"magnetic_order": "ferromagnetic", "kind_of_order_is_decided_in_this_method": false, "net_moment_μB_per_formula_unit": 1.27, "magnetisation_T": 0.1, "site_moments_μB": {"Nb": 0.11}, "spin_polarisation_at_fermi_level_percent": -16, "list_of_orders": [{"order": "parallel spins", "energy_meV_per_magnetic_atom": -2.3}, {"order": "no moments", "energy_meV_per_magnetic_atom": 0}]}, "ground_state": {"method": "r²SCAN", "program": "dft", "energy_above_hull_meV_per_atom": 27}, "notes_on_the_results": {"notes": ["By their coarse meshes of k-points, the list's energies can be several meV off.", "The polarisation is averaged over about 0.1 eV, and is negative since it favours the minority spin.", "The magnetic order is undecided, since the lowest states are too close to rank with confidence. One of them has no moments, and the values are for another. DFT often gives a metal weak moments that the real one lacks, so this one's may not be real.", "This is the lowest state found from seven collinear starts. The list's distances and energies, per Nb, are from rougher runs with fewer k-points, on the structure relaxed from parallel spins. With the full k-points, and relaxed only where that promised a gain, the best other state lies 2.9 meV per Nb higher.", "Its states at the Fermi level have no value with spin–orbit coupling, since the ground state and the further runs with it and without it don't all have the same net moment, which may or may not be the coupling's doing."]}}